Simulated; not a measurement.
{"formula": "Sr5AgO6", "space_group": "C2/m", "property": "magnetic ground state among collinear orders", "method": {"name": "r²SCAN", "program": "dft", "known_error": "On insulators without a U in our tests, it told rightly whether a magnet has a net moment or is an antiferromagnet in 124 of 135, missed measured ordered moments by 0.4 μB on average, and gave an order to 9 of 22 that really have none. Its competing phases and elements may have used any of our builds. Put on one zero, their energies agreed within 0.13 meV per atom in nine of ten, but about one magnetic run in fifty ended in another state."}, "notes": ["The moments are spins alone, and a site's is that within a sphere whose radius is about 0.4 of its atom's shortest bond.", "A label such as O2 counts that element's sites, in the structure's order."], "caution": "Some of these results are doubtful; see the notes after them.", "values": {"magnetic_order": "antiferromagnetic", "kind_of_order_is_decided_in_this_method": false, "net_moment_μB_per_formula_unit": 0.0, "site_moments_μB": {"Ag": [0.32, -0.32], "O2": [0.18, -0.18]}, "list_of_orders": [{"order": "the ground state's order (spins opposed in none of the Ag–Ag pairs at 6.18 Å and half at 6.35 Å)", "energy_meV_per_magnetic_atom": -0.5}, {"order": "spins opposed in half of the Ag–Ag pairs at 6.18 Å and half at 6.35 Å", "energy_meV_per_magnetic_atom": -0.4}, {"order": "spins opposed in all of the Ag–Ag pairs at 6.18 Å and half at 6.35 Å", "energy_meV_per_magnetic_atom": -0.1}, {"order": "parallel spins", "energy_meV_per_magnetic_atom": 0}]}, "structure": {"cell": {"a": 6.353, "b": 10.61, "c": 6.352, "beta": 112.22}, "sites": [["Ag", "2a", 0, 0, 0], ["Sr", "2d", 0, 0.5, 0.5], ["Sr", "4g", 0, 0.3361, 0], ["Sr", "4h", 0, 0.1616, 0.5], ["O", "4i", 0.2633, 0, 0.7289], ["O", "8j", 0.2371, 0.1623, 0.2406]], "relaxed_in": "r²SCAN", "starting_structure": "a calculated one from the Alexandria database"}, "ground_state": {"method": "r²SCAN", "program": "dft", "energy_above_hull_meV_per_atom": 78}, "notes_on_the_results": {"notes": ["By their coarse meshes of k-points, the list's energies can be several meV off.", "The lowest orders that were compared lie within 1 meV per magnetic atom of each other, so in this method the crystal would order only below about 10 K, if at all, unless other pairs of spins couple more strongly.", "The magnetic order is undecided, since the lowest states are too close to rank with confidence. One of them has a net moment of 1.0 μB per formula unit, and the values are for another. Spins are parallel out to 6.18 Å, and opposed in half of the Ag–Ag pairs at 6.35 Å and in all at 7.08 Å. The spins form alternating (001) layers, 5.9 Å apart. With its spins parallel, the net moment is 1.00 μB per formula unit, which counts the spin outside the spheres too.", "This is the lowest state found from seven collinear starts. The list's distances and energies, per Ag, are from rougher runs with fewer k-points, on the structure relaxed from parallel spins. With the full k-points, and relaxed only where that promised a gain, this state lies 0.5 meV per Ag below parallel spins. Relaxing this order promised next to no gain, so its structure is the one to which the parallel start relaxed. The gap depends on the order: in r²SCAN and on the same k-points, another state, with a net moment of 1.0 μB per formula unit, has a gap that is 0.14 eV narrower. The list leaves out further states, from +0.1 up.", "Without a U, the gap in r²SCAN of a compound with moments on an open d shell can be several times too narrow."]}}